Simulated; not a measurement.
{"formula": "BaPt", "space_group": "P6_3/mmc", "property": "relaxed structure and formation energy", "method": {"name": "r²SCAN", "program": "our DFT code", "known_error": "On alloys and other crystals with few anions or none in our tests, it missed measured formation enthalpies by 0.05 eV per atom and volumes by 1.5% on average."}, "notes": ["A learned potential took the relaxation's first steps, and DFT finished it. No distortion of lower symmetry was looked for, except any that an order of spins or orbitals brings, so the crystal may be unstable against one.", "The values with spin–orbit coupling rest on a further run, with no atom moved. All the others leave it out. In our tests on six compounds, our DFT code and VASP differed by 0.01 eV per atom on average in the coupling's effect on the formation energy.", "The hull is built from a list of measured and predicted phases of these elements, in the same method. Most of those were relaxed by a learned potential and then loosely by DFT, which in a few left the potential's cell as it was.", "In our tests the cohesive energies of 22 transition metals missed by 0.4 eV per atom on average, and a compound carries its elements' errors in proportion.", "The states at the Fermi level are averaged over about 0.1 eV.", "The formation energy is relative to bcc Ba and fcc Pt."], "caution": "Some of these results are doubtful; see the notes after them.", "structure": {"cell": {"a": 5.082, "c": 5.452}, "sites": [["Ba", "2c", "1/3", "2/3", 0.25], ["Pt", "2a", 0, 0, 0]], "relaxed_in": "r²SCAN", "before_relaxation": {"source": "a measured one from the Crystallography Open Database", "space_group": "P6_3/mmc", "cell": {"a": 5.057, "c": 5.42}, "sites": [["Ba", "2c", "1/3", "2/3", 0.25], ["Pt", "2a", 0, 0, 0]]}}, "values": {"formation_energy_eV_per_atom": -0.894, "energy_above_hull_meV_per_atom": 0, "cohesive_energy_eV_per_atom": 4.75, "band_gap_eV": 0.0, "states_at_fermi_level_per_eV_per_atom": 0.25, "unenhanced_sommerfeld_coefficient_mJ_per_K2_per_mol_of_atoms": 0.58, "density_g_per_cm3": 9.05, "volume_Å3_per_atom": 30.49, "magnetic_order": "none", "formation_energy_with_spin_orbit_eV_per_atom": -0.841, "band_gap_with_spin_orbit_eV": 0.0, "states_at_fermi_level_with_spin_orbit_per_eV_per_atom": 0.26, "dimensions_of_bonding": 3, "is_polar": false, "nearest_neighbours_Å": {"Pt–Pt": 2.73, "Ba–Pt": 3.24}, "neighbours": {"Ba": "6 Pt at 3.24 Å and 6 Ba at 4.01 Å", "Pt": "2 Pt at 2.73 Å (180° apart) and 6 Ba at 3.24 Å"}, "lowest_mixture_of_other_formulas": [{"formula": "Ba5Pt4", "space_group": "Pnma", "share_of_atoms": 0.643, "formation_energy_eV_per_atom": -0.822, "structure_is_by_analogy": true}, {"formula": "Ba2Pt3", "space_group": "Cmce", "share_of_atoms": 0.357, "formation_energy_eV_per_atom": -0.903, "structure_is_from": "OQMD"}], "energy_above_that_mixture_meV_per_atom": -43}, "measured": ["Measured at an unlisted temperature: a = 5.057 Å and c = 5.420 Å (Karpov et al., Journal of the American Chemical Society, 2004; COD 4113101). The relaxed volume is 1.6% larger.", "Measured: volume 30.01 Å³/atom (293 K, diffraction)."], "notes_on_the_results": {"notes": ["Learned potentials relaxed some other structures of this formula and put them higher, and DFT didn't calculate them, so one may still be lower. The nearest are in space groups Cmcm and Fm-3m, and are estimated to lie about 55 and 160 meV per atom higher.", "The relaxed crystal is itself among the listed phases, one from the Materials Project, and the Materials Project or the COD lists a sample in its space group.", "No lower state came from starting with parallel spins.", "Its electrons could fill whole bands, but these overlap the next by at least 0.74 eV."]}, "run_times": {"relaxation_and_ground_state": ["Our DFT code, r²SCAN single point, 4 runs (4 atoms): from 2 s (7×7×7 k-mesh, light settings) to 8 s (7×7×7 k-mesh, spin-polarised, light settings) on 4 vCPUs, summing to 22 s.", "Our DFT code, r²SCAN relaxation, 2 runs (4 atoms): 8 s (6×6×6 k-mesh, 4 steps) and 10 s (448 k-points, 2 steps) on 4 vCPUs.", "Our DFT code, r²SCAN relaxation (4 atoms, 2,028 k-points, 6 steps): 31 s on 16 vCPUs (AMD EPYC).", "Our DFT code, r²SCAN single point with band energies, 4 runs (4 atoms, 448 k-points): from 3 s (bands at 25 k-points) to 25 s (bands at 461 k-points) on 4 vCPUs, summing to 38 s.", "Our DFT code, r²SCAN single point with density of states (4 atoms, 1,584 k-points): 9 s on 4 vCPUs (AMD EPYC).", "Our DFT code, r²SCAN+SOC single point with density of states (4 atoms, 1,584 k-points): 43 s on 16 vCPUs (AMD EPYC).", "Together these used 26 vCPU-minutes."]}}